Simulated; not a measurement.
{"property": "core-level binding energies and their shifts (XPS)", "surface": "TiN(111), with a full layer of NH in the places of the next N", "species": "What this step leaves on the surface.", "step": "First ligand exchange, on TiN(111), with a full layer of NH in the places of the next N: GaMe₃ binds at N–H and loses Me as CH₄", "equation": "N–H* + GaMe₃ → N–GaMe₂* + CH₄", "notation": "A star marks what is bound to the surface. Me is methyl.", "molecules": ["GaMe₃, trimethylgallium (TMGa)", "CH₄, methane"], "structure_from": "r²SCAN+rVV10 in our DFT code relaxed it, after a search with a learned potential. In that functional the step's energy is -1.17 eV, where a negative one is downhill. That doesn't show that the step occurs, and the product may have lower forms.", "series": ["Core levels after a step on several surfaces: GaMe₃ binds at X–H and loses Me as CH₄, changing the surface", "Core levels after a step on TiN(111), with a full layer of NH in the places of the next N: MMe₃ binds at N–H and loses Me as CH₄, changing the central atom M"], "slab": "The slab was cut from the bulk crystal, with 7 atomic layers, of which 4 are Ti. The lowest 3 are held at the bulk's places. A held layer of O covers its back. Here its cell has 48 Ti, 48 N, 12 O, 17 H, Ga and 2 C in all, on 0.93 nm², which makes 1.08 of the added species per nm². The full, ordered layer is an idealised ending.", "definition": "A binding energy is the energy that takes one electron out of that atom's core shell, with the other electrons relaxed and the nuclei held, as in the main line of an X-ray photoelectron spectrum (XPS). It counts from the Fermi level. For a shift from a gas, the clean face's work function is added. A shift is this line less the other, so that a positive one is a higher binding energy. Its initial-state part is the change in the depth of the shell's Kohn–Sham level without a hole, and its final-state part is the rest, which is negative where the hole is better screened. Satellites, multiplets and vibrations are left out.", "method": "Plane-wave PAW DFT in VASP 6.6.1, in r²SCAN, RPBE and PBEsol, all on that one structure, with a cutoff of 450 eV, real-space projectors, Gaussian smearing of 0.15 eV, a shifted 3×3 mesh, and the Coulomb kernel cut off across the vacuum. The PAW files are Ti_sv, N_GW, O, H, Ga_d and C. Each energy is the difference of two self-consistent total energies, with and without the hole (ΔSCF). The hole is spherical and has no spin, and the rest of the core is frozen. The runs have no spin. The electron goes to the Fermi level. Our own classical correction, for a charge and its mirror image with the calculated dipole, takes out the repulsion of the hole's periodic images. Charges are Bader's, from critic2, and count the hole's own. They're only a rough guide to a shift, since a hole makes its atom's basin swell, and the border between two atoms of one element moves easily. So a species' gain of Bader electrons overstates what the hole draws from the slab, most of all where its atom is bonded to the surface. A bond here is a distance within about 0.4 Å of the sum of two covalent radii.", "scale": "The calculation gives only differences, so each functional is made to match one measured line of each element, which no shift depends on: Ga 2p3/2 at 1116.4 eV from the Fermi level in gallium (as given by the X-Ray Data Booklet); C 1s at 290.84 eV in CH4 gas (as given by Wang and Chong, 2025); N 1s at 405.52 eV in NH3 gas (as given by Jana and Herbert, 2023); Ti 2p3/2 at 453.8 eV from the Fermi level in titanium (as given by the X-Ray Data Booklet).", "known_errors": "Our lab check was on faces of metals, clean and with atoms or small molecules. r²SCAN missed 19 measured shifts of the substrate's own top atoms by 0.07 eV on average, or 20% of their mean size (RPBE by 0.06 eV and PBEsol by 0.06 eV), and by 0.1 at most, and had the right sign in 15 of the 15 of 0.2 eV or more. It missed 34 binding energies by 0.20 eV on average, or 0.05% (RPBE by 0.26 eV and PBEsol by 0.27 eV), and by 0.7 at most. In a change of those from one species or surface to another it missed by 0.29 eV, or 23% of the changes' mean size. That met our own marks. It had no case like this one, with such a species on this sort of substrate, so these values' errors may be larger. The scale of Ga and Ti is set in a metallic crystal, and carries over to other materials less well. On such scales r²SCAN's binding energies of gases were off from measurements by -0.1 to +0.1 eV for Sn, -1.2 to -0.3 eV for Ti, -1.1 to -0.3 eV for Cr, +0.3 to +0.4 eV for Fe and +0.2 to +0.9 eV for Co (at most 0.3%), and no other element was tested. A distance between such a line and another element's has that error too, and shifts between like compounds should be surer. On the molecules by which we chose the PAW files, r²SCAN's shifts differed on average from those of all-electron PySCF, whose whole core relaxes, by 0.04 eV for Ga (2%; 4 molecules; 0.29 eV in the final-state part alone), 0.05 eV for C (1%; 10 molecules; 0.03 eV in the final-state part alone), 0.04 eV for N (1%; 8 molecules; 0.02 eV in the final-state part alone) and 0.09 eV for Ti (3%; 3 molecules; 0.10 eV in the final-state part alone). In tests on Al, Cu or Ru, a line moved by 0.02 eV on average and 0.07 at most with the holes twice as far apart, at the same coverage (6 holes, in PBEsol); by 0.01 eV on average and 0.02 at most with a finer k-mesh (6 holes, in PBEsol); by 0.04 eV on average and 0.14 at most with a cutoff of 600 eV and exact projectors (6 holes, in r²SCAN). At the top of a tall species the holes' distance moved one by 0.11 eV. No thicker slab of a metal was tested. No shift of a surface species from a free molecule was checked against measurements, and such a one also has the error of the face's vacuum level. The lines are for this coverage, and include the field of the species in the other cells. In three PBEsol tests outside metals, a quarter of the coverage moved a line by 0.14 to 0.37 eV, or 14 to 27% of the species' change to the vacuum level. A line also depends on its structure: bonds 0.02 Å shorter moved one molecule's Hf 4f by 0.22 eV.", "substrate": {"about": "Its own lines are of a hole in a supercell of 128 atoms of the bulk crystal, at the slab's calculated lattice. The scales' crystals have lattices of their own, so even a pure metal's line can differ a little from the one that sets its scale.", "binding_energy_eV": {"Ti 2p3/2": {"r²SCAN": 454.73, "RPBE": 454.75, "PBEsol": 454.76}, "N 1s": {"r²SCAN": 397.22, "RPBE": 397.22, "PBEsol": 397.43}}, "clean_face's_work_function_eV": {"r²SCAN": 2.43, "RPBE": 2.39, "PBEsol": 2.54}, "work_function_with_the_species_in_r²SCAN_eV": 3.2}, "lines": [{"line": "Ga 2p3/2", "atom": "Ga1", "which_is": "Ga in C2H6Ga, bonded to 2 C, and to 2 N of the surface", "atoms_like_it_with_itself": 1, "bond_lengths_ang": {"C": [2.0, 2.0], "surface N": [1.95, 2.19]}, "height_over_the_clean_face's_outermost_heavy_atom_ang": 1.6, "doubt": "With a hole in every cell the work function is under 2 eV, so the species probably draws too many electrons. In one such test, putting the holes twice as far apart cut those by 30%, and the line by 0.11 eV.", "binding_energy_eV": {"r²SCAN": 1117.13, "RPBE": 1116.97, "PBEsol": 1116.92}, "shifts": [{"from": "free GaMe3's Ga bonded to 3 C", "eV": {"r²SCAN": -3.6, "RPBE": -3.66, "PBEsol": -3.61}, "initial-state_part_in_r²SCAN_eV": -1.37, "final-state_part_in_r²SCAN_eV": -2.23}], "in_r²SCAN": {"bader_charge_without_and_with_the_hole_e": [1.42, 1.66], "species'_gain_of_bader_electrons_with_the_hole": 0.55, "correction_for_the_hole's_images_already_included_eV": -0.06}}, {"line": "C 1s", "atom": "C2", "which_is": "C in C2H6Ga, bonded to 3 H and Ga", "atoms_like_it_with_itself": 2, "bond_lengths_ang": {"H": [1.09, 1.09, 1.1], "Ga": [2.0]}, "height_over_the_clean_face's_outermost_heavy_atom_ang": 2.8, "doubt": "With a hole in every cell the work function is under 2 eV, so the species probably draws too many electrons. In one such test, putting the holes twice as far apart cut those by 30%, and the line by 0.11 eV.", "binding_energy_eV": {"r²SCAN": 284.48, "RPBE": 284.42, "PBEsol": 284.47}, "shifts": [{"from": "free GaMe3's C bonded to 3 H and Ga", "eV": {"r²SCAN": -2.67, "RPBE": -2.75, "PBEsol": -2.66}, "initial-state_part_in_r²SCAN_eV": -0.97, "final-state_part_in_r²SCAN_eV": -1.7}], "in_r²SCAN": {"bader_charge_without_and_with_the_hole_e": [-0.43, -1.23], "species'_gain_of_bader_electrons_with_the_hole": 0.4, "range_of_the_like_atoms'_initial-state_shifts_from_this_one_eV": [0.0, 0.08], "correction_for_the_hole's_images_already_included_eV": -0.13}}, {"line": "N 1s", "atom": "N3", "which_is": "surface N bonded to H and 3 Ti, and to Ga of the species", "atoms_like_it_with_itself": 1, "bond_lengths_ang": {"H": [1.02], "Ti": [2.09, 2.1, 2.25], "species Ga": [2.19]}, "height_over_the_clean_face's_outermost_heavy_atom_ang": 0.2, "binding_energy_eV": {"r²SCAN": 397.11, "RPBE": 397.05, "PBEsol": 397.22}, "shifts": [{"from": "the substrate's own line", "eV": {"r²SCAN": -0.11, "RPBE": -0.17, "PBEsol": -0.21}, "initial-state_part_in_r²SCAN_eV": -0.61, "final-state_part_in_r²SCAN_eV": 0.5}], "in_r²SCAN": {"bader_charge_without_and_with_the_hole_e": [-1.54, -1.38], "correction_for_the_hole's_images_already_included_eV": -0.01}}, {"line": "N 1s", "atom": "N4", "which_is": "surface N bonded to 3 Ti, and to Ga of the species", "atoms_like_it_with_itself": 1, "bond_lengths_ang": {"Ti": [1.95, 2.02, 2.04], "species Ga": [1.95]}, "height_over_the_clean_face's_outermost_heavy_atom_ang": 0.0, "binding_energy_eV": {"r²SCAN": 396.08, "RPBE": 396.07, "PBEsol": 396.29}, "shifts": [{"from": "the substrate's own line", "eV": {"r²SCAN": -1.14, "RPBE": -1.15, "PBEsol": -1.15}, "initial-state_part_in_r²SCAN_eV": -1.17, "final-state_part_in_r²SCAN_eV": 0.03}], "in_r²SCAN": {"bader_charge_without_and_with_the_hole_e": [-1.54, -1.34], "correction_for_the_hole's_images_already_included_eV": 0.0}}], "agreement_of_the_functionals": {"shifts_whose_sign_they_agree_on": 4, "shifts_whose_sign_they_disagree_on": 0, "their_mean_span": "0.06 eV, or 3% of the shifts' mean size"}, "clean_face's_top_atoms'_binding_energies_in_r²SCAN_eV": ["N bonded to H and 3 Ti, 0.0 Å deep: 396.56", "N bonded to 6 Ti, 2.3 Å deep: 397.12"], "structure": {"about": "In Å, with z along the outward normal. The atoms with lines are numbered, and the rest of the species and the slab's nearest atoms follow.", "cell_ang": [[10.347, 0.0, 0.0], [-5.174, 8.961, 0.0], [0.0, 0.0, 24.0]], "atoms": ["Ga1 0.00 0.00 0.00", "C2 -0.83 -1.37 1.20", "N3 -1.46 0.84 -1.40", "N4 1.00 -0.62 -1.55", "H -1.92 -1.35 1.19", "H -0.52 -1.14 2.23", "H -0.50 -2.39 0.99", "C 0.76 1.41 1.20", "H 1.80 1.65 1.00", "H 0.18 2.34 1.17", "H 0.70 1.02 2.22", "H -2.12 1.06 -0.67", "Ti 1.85 -2.08 -2.55", "H 1.05 2.46 -0.62", "H -1.64 -2.17 -0.62", "Ti 1.88 0.84 -2.63", "Ti -0.71 -0.65 -2.67", "Ti -0.69 2.35 -2.64", "Ti -3.31 0.84 -2.69", "H 0.98 -3.65 -0.56", "H 3.58 0.84 -0.57", "N 1.04 2.38 -1.63", "N -1.59 -2.15 -1.63", "H -1.56 3.84 -0.56", "N 0.15 0.86 -3.88", "N 0.16 -2.13 -3.88", "N 2.74 -0.64 -3.87", "H -4.16 -0.67 -0.57", "N 3.61 0.86 -1.58", "N -1.56 3.84 -1.57", "N 1.01 -3.63 -1.57", "N 3.61 -2.13 -1.57", "N -2.42 -0.64 -3.89", "N -2.42 2.35 -3.87", "N -4.15 -0.64 -1.58"]}, "run_times": ["the ground state of a slab in VASP, in PBEsol and then RPBE and then r²SCAN (128 atoms): 2,020 s on 16 vCPUs (AMD EPYC).", "a core hole of a slab in VASP, in PBEsol and then RPBE and then r²SCAN, 4 runs (128 atoms): 3,468 to 4,352 s each on 16 vCPUs (AMD EPYC)."]}